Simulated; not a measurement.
{"formula": "AcP3N6", "space_group": "Ibam", "property": "spin–orbit splittings at the band edges", "method": {"name": "r²SCAN with spin–orbit coupling", "program": "dft", "known_error": "In our tests on 11 semiconductors with no atom heavier than tellurium, r²SCAN's split-off energies were typically 5% under the measured ones (in Carrier and Wei, arXiv:cond-mat/0403409), while its gaps are usually too narrow, and its spin splittings have had only one test against measurement (Sakano et al., arXiv:1205.3005)."}, "notes": ["The bands, and so the gap, were made self-consistent with spin–orbit coupling, with no atom moved.", "The crystal has an inversion, which with time reversal keeps every level twofold, so no band's spins are split.", "Coordinates of k are in the reciprocal axes of the conventional cell.", "The remaining notes are on the crystal's structure and ground state.", "The gap in r²SCAN is typically 20 to 30% too narrow, by our tests."], "values": {"r²SCAN_gap_without_the_coupling_eV": 1.93, "r²SCAN_gap_with_the_coupling_eV": 1.94, "valence_top_at": "near k = (0, 0.6, 0)", "conduction_bottom_at": "Γ", "valence_spin_splitting_meV": 0, "valence_spin_splitting_coefficient_α_eV_Å": 0, "conduction_spin_splitting_meV": 0, "conduction_spin_splitting_coefficient_α_eV_Å": 0}, "structure": {"cell": {"a": 6.945, "b": 9.472, "c": 8.795}, "sites": [["Ac", "4a", 0, 0, 0.25], ["P", "4b", 0.5, 0, 0.25], ["P", "8j", 0.1095, 0.3174, 0], ["N", "8j", 0.0513, 0.1624, 0], ["N", "16k", 0.1487, 0.4065, 0.1503]], "relaxed_in": "r²SCAN", "starting_structure": "a calculated one from the Alexandria database"}, "ground_state": {"method": "r²SCAN", "program": "dft", "energy_above_hull_meV_per_atom": 192, "magnetic_order": "none"}, "notes_on_the_results": {"notes": ["Without the coupling, neither edge is a threefold level that lies clear of the other bands, so no split-off energy is given."]}, "run_times": {"this_property": ["r²SCAN+SOC single point with band energies (20 atoms, 32 k-points, with a search for the band edges over many further k-points): 5.0 min on 16 vCPUs (Intel Xeon)."]}}